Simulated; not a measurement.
{"material": "amorphous SiO₂/largely crystalline HfO₂ with an oxide layer of 50% Ra and 50% Zr, at 10.9×10¹⁴ cations/cm²", "family": "thinner and thicker dipole layers between amorphous silica and largely crystalline hafnia", "design": {"dopant": "Ra", "codopant": "Zr", "share": 50, "cations": 12}, "added_cations_1e14_per_cm2": {"Ra": 5.44, "Zr": 5.44}, "method": "Learned potentials made this structure. NEP89 quenched the two films, and PET-MAD relaxed them, and then, with every mass set to 25 u, melted the middle of the stack at 5000 K, held it at 3200 K for 4.5 ps, cooled it to 1400 K in 9 ps and then to 100 K, and relaxed it. r²SCAN at 500 eV (PAW, Γ point, dipole correction) then relaxed it for up to 12 steps, towards 0.12 eV/Å. Atoms tagged 0 stayed where the potentials put them, and those tagged 2 moved as one body. The undoped stacks' and crystalline oxides' values were calculated beforehand in the DFT code, with the same PAW files. A threshold shift is the vacuum step of a blank, which is the same stack with a layer of HfO₂, less this stack's. The blank's layer has as many cations as this one. What HSE06 adds to the blank is taken from a blank with eight. No cell was tested for whether bonds still join the silica to the hafnia.", "check_against_measurements": "At this dose the method failed its check. With La, Al and Y, mean shifts from the blank were 0.37 V off, where predicting no shift gives 0.29, though the three came out in the measured order. From the stack with no layer, which wasn't the check's zero, they were 0.20 V off. The measured values were interpolated or scaled from other doses, and the other elements and quantities are unchecked at this one. No measured shift was compared for Ra. No measured shift was compared for Zr.", "limits": "There is no silicon channel, gate metal or fixed charge, and the layer was put at the interface by hand. The potentials have no explicit long-range electrostatics. PET-MAD's energies favour large dipoles more than r²SCAN's do, so it probably exaggerates differences between layers. The slab's free faces can set its gap. The melt's height is fixed by an assumed volume for each oxide, which the added thickness mostly repeats.", "note": "This is one small glass. Its step scatters from glass to glass by 0.6 to 1.2 V, depending on the layer, so only the mean of many is a prediction. A state's shares are as the DFT code divides it among the atoms, and another division would give other shares.", "zero_of_the_shifts": "The blank only adds HfO₂ to HfO₂, which should shift nothing, yet its vacuum step lies 0.41 ± 0.05 V from that of the stack with no layer, for an unknown cause. So the zero of these shifts is unsure by about that much, and those from the blank were mostly more negative than the measured ones.", "threshold_shift_of_all_cells_V": {"mean": -0.946, "standard_error": 0.072, "cells": 127, "mean_from_the_stack_with_no_layer": -0.534}, "r2SCAN": {"vacuum_step_hafnia_less_silica_eV": -0.027, "slab_gap_eV": 3.195, "highest_filled_state_shares": {"O": 0.9, "Si": 0.0, "Hf": 0.03, "Zr": 0.0, "Ra": 0.06}, "lowest_empty_state_shares": {"O": 0.64, "Si": 0.22, "Hf": 0.02, "Zr": 0.05, "Ra": 0.07}, "threshold_shift_V": -1.805, "largest_force_left_eV_per_angstrom": 0.119, "dopants": {"Ra": {"effective_coordination_number": 5.68, "oxygen_bond_angstrom": 2.799, "share_of_its_oxygens_on_Si": 0.23, "share_of_its_oxygens_on_Hf": 0.74}, "Zr": {"effective_coordination_number": 5.02, "oxygen_bond_angstrom": 2.058, "share_of_its_oxygens_on_Si": 0.4, "share_of_its_oxygens_on_Hf": 0.48}}, "Si_O_Si_bridges": 43, "oxygens_on_one_Si": 10, "O_O_bonds": 0}, "structure_from_the_learned_potentials": {"cell_angstrom": [10.5, 10.5, 31.0], "elements": "O Si O Si O O O Si Si Si Si O O O O O O O Si O O O O O O O O Si Si O O O Si Si Si Si O O O O O Si O Si Si O O Si O O O Si Si Si O O Si O O O O O O O O O O Si Si O O Si O O O Hf Hf O O O O Hf Hf O O Hf O O O Hf Hf O Hf O O O O O O Hf Hf Hf O Hf Hf O O O O O O O O O Hf Hf Hf O O O O Hf Hf O O O Hf O O Hf O Hf Hf O Hf O O O O Hf O O O O O O Zr Ra O Zr Ra O Zr O Zr O O Ra O O O Ra Zr O O Ra O O O O Zr O O Ra", "tags": "000111001000100001110011001000101100001100001110000111111100111110111110122111221122221221111121112222111211111111122221222222111121212122122222111111111111111111111111111111", "positions_angstrom": [[5.39, 8.342, 5.659], [2.246, 3.444, 5.742], [2.34, 6.485, 7.727], [3.505, 8.933, 10.776], [9.658, 5.384, 11.033], [6.76, 2.428, 12.585], [1.194, 2.421, 5.025], [0.856, 8.887, 6.241], [7.445, 3.091, 9.402], [4.861, 2.137, 6.357], [2.404, 6.354, 6.098], [0.125, 1.775, 7.35], [9.239, 10.091, 13.545], [1.341, 10.381, 5.804], [5.27, 7.155, 7.974], [6.27, 3.005, 6.369], [5.158, 4.375, 8.217], [3.805, 4.424, 12.395], [1.837, 1.059, 10.936], [6.511, 8.952, 12.915], [3.773, 2.955, 5.45], [7.704, 4.504, 8.253], [8.387, 4.385, 13.122], [4.228, 6.12, 19.413], [3.962, 6.274, 5.729], [1.108, 8.76, 7.838], [2.345, 8.02, 10.065], [6.443, 4.4, 7.222], [5.823, 9.786, 6.272], [7.312, 9.922, 5.683], [8.852, 10.498, 10.766], [1.628, 7.661, 5.502], [9.081, 5.726, 12.449], [8.069, 10.418, 9.311], [0.986, 2.712, 8.33], [5.941, 8.342, 8.83], [6.418, 5.698, 6.23], [5.719, 9.681, 7.901], [3.028, 0.009, 10.632], [9.389, 1.973, 12.586], [4.353, 1.982, 7.908], [0.433, 1.247, 5.846], [5.031, 0.62, 5.799], [8.786, 10.09, 6.236], [8.201, 3.018, 12.254], [4.907, 8.529, 10.096], [3.595, 8.706, 12.392], [1.553, 7.498, 8.74], [9.752, 8.802, 5.973], [9.444, 0.815, 5.384], [1.853, 4.984, 5.407], [2.773, 3.816, 11.343], [0.345, 5.149, 10.004], [7.06, 7.516, 13.338], [0.699, 0.257, 11.845], [2.153, 2.377, 11.899], [5.698, 1.918, 13.667], [7.632, 1.507, 9.073], [0.121, 3.906, 8.977], [8.699, 10.322, 7.852], [7.362, 8.886, 9.481], [5.925, 2.96, 9.998], [7.949, 6.839, 12.177], [0.35, 6.578, 9.263], [1.342, 1.674, 9.539], [2.088, 3.343, 7.341], [1.624, 4.888, 10.976], [9.564, 0.389, 12.172], [4.649, 3.11, 9.028], [8.335, 3.374, 10.698], [5.236, 3.182, 14.606], [5.295, 6.881, 6.372], [1.469, 5.651, 20.165], [7.824, 0.52, 25.971], [7.495, 9.27, 24.158], [3.085, 4.632, 19.951], [4.433, 2.356, 21.893], [8.015, 7.624, 14.677], [10.264, 0.524, 25.92], [4.967, 9.276, 23.961], [5.812, 7.774, 18.085], [4.007, 8.184, 19.155], [1.133, 4.019, 24.446], [2.572, 4.018, 25.973], [5.014, 7.524, 25.92], [8.969, 5.77, 25.546], [6.441, 7.96, 22.285], [7.823, 4.019, 25.975], [2.246, 2.269, 24.159], [0.057, 2.112, 21.811], [6.872, 9.652, 18.501], [6.24, 3.277, 21.753], [2.705, 5.801, 16.768], [3.582, 0.488, 21.344], [2.573, 0.518, 25.972], [2.214, 9.506, 19.414], [8.065, 9.014, 19.93], [1.169, 0.503, 22.398], [7.496, 2.271, 24.159], [3.718, 5.769, 25.548], [3.719, 9.268, 25.546], [6.383, 4.021, 24.448], [4.155, 2.583, 19.703], [0.044, 5.888, 21.672], [8.766, 9.044, 21.873], [2.245, 9.27, 24.158], [3.484, 4.017, 21.819], [5.497, 9.294, 19.988], [1.193, 7.485, 22.351], [5.834, 8.899, 15.461], [0.634, 3.994, 22.304], [3.142, 9.888, 14.963], [9.401, 5.674, 19.99], [4.279, 10.258, 18.005], [2.855, 1.036, 19.329], [1.132, 0.52, 24.447], [8.969, 2.27, 25.548], [10.264, 4.025, 25.917], [10.218, 2.277, 23.962], [7.569, 0.451, 16.917], [7.824, 7.519, 25.972], [1.133, 7.52, 24.444], [8.969, 9.269, 25.547], [2.573, 7.518, 25.971], [10.217, 9.279, 23.961], [10.217, 5.778, 23.961], [5.051, 9.337, 21.887], [1.29, 2.052, 20.124], [9.045, 2.915, 20.723], [2.516, 9.772, 16.821], [2.246, 5.768, 24.158], [1.754, 9.252, 21.535], [6.383, 7.52, 24.447], [3.543, 8.186, 21.213], [6.382, 0.519, 24.446], [6.125, 0.58, 22.298], [7.496, 5.769, 24.16], [10.264, 7.525, 25.917], [10.444, 9.167, 20.811], [3.718, 2.269, 25.548], [4.968, 2.275, 23.964], [5.013, 4.024, 25.919], [5.014, 0.521, 25.919], [4.967, 5.778, 23.963], [2.881, 7.755, 17.393], [6.372, 0.76, 14.581], [7.736, 9.786, 15.325], [10.199, 7.965, 18.436], [9.957, 3.526, 15.708], [4.793, 9.717, 13.786], [1.554, 2.298, 14.858], [2.14, 1.202, 17.399], [4.516, 5.023, 14.191], [10.151, 6.093, 13.593], [7.477, 1.74, 21.127], [0.608, 6.04, 16.528], [2.585, 4.255, 17.929], [6.876, 5.892, 20.702], [3.372, 3.404, 9.916], [8.929, 0.667, 22.022], [5.872, 6.5, 13.848], [5.763, 2.415, 17.359], [9.551, 5.356, 15.476], [7.974, 8.52, 17.03], [4.766, 5.764, 16.194], [0.982, 8.423, 13.787], [4.46, 1.102, 13.05], [7.88, 5.574, 16.583], [8.97, 7.136, 22.09], [0.693, 9.35, 16.234], [6.479, 7.066, 16.338], [2.648, 5.034, 14.887], [6.913, 1.114, 19.364], [10.216, 3.653, 18.532]]}, "structure_after_r2SCAN": {"cell_angstrom": [10.5, 10.5, 31.0], "elements": "O Si O Si O O O Si Si Si Si O O O O O O O Si O O O O O O O O Si Si O O O Si Si Si Si O O O O O Si O Si Si O O Si O O O Si Si Si O O Si O O O O O O O O O O Si Si O O Si O O O Hf Hf O O O O Hf Hf O O Hf O O O Hf Hf O Hf O O O O O O Hf Hf Hf O Hf Hf O O O O O O O O O Hf Hf Hf O O O O Hf Hf O O O Hf O O Hf O Hf Hf O Hf O O O O Hf O O O O O O Zr Ra O Zr Ra O Zr O Zr O O Ra O O O Ra Zr O O Ra O O O O Zr O O Ra", "tags": "000111001000100001110011001000101100001100001110000111111100111110111110122111221122221221111121112222111211111111122221222222111121212122122222111111111111111111111111111111", "positions_angstrom": [[5.39, 8.342, 5.659], [2.246, 3.444, 5.742], [2.34, 6.485, 7.727], [3.491, 8.932, 10.767], [9.624, 5.352, 10.986], [6.742, 2.426, 12.559], [1.194, 2.421, 5.025], [0.856, 8.887, 6.241], [7.432, 3.073, 9.407], [4.861, 2.137, 6.357], [2.404, 6.354, 6.098], [0.125, 1.775, 7.35], [9.209, 10.001, 13.472], [1.341, 10.381, 5.804], [5.27, 7.155, 7.974], [6.27, 3.005, 6.369], [5.158, 4.375, 8.217], [3.818, 4.379, 12.341], [1.815, 1.037, 10.92], [6.397, 8.863, 12.758], [3.773, 2.955, 5.45], [7.704, 4.504, 8.253], [8.41, 4.355, 13.096], [4.317, 6.035, 19.484], [3.962, 6.274, 5.729], [1.108, 8.76, 7.838], [2.359, 8.007, 10.034], [6.443, 4.4, 7.222], [5.823, 9.786, 6.272], [7.312, 9.922, 5.683], [8.836, 10.527, 10.729], [1.628, 7.661, 5.502], [9.042, 5.72, 12.4], [8.045, 10.42, 9.302], [0.986, 2.712, 8.33], [5.941, 8.342, 8.83], [6.418, 5.698, 6.23], [5.719, 9.681, 7.901], [3.013, 0.003, 10.585], [9.374, 1.927, 12.594], [4.353, 1.982, 7.908], [0.433, 1.247, 5.846], [5.031, 0.62, 5.799], [8.786, 10.09, 6.236], [8.201, 2.982, 12.251], [4.899, 8.55, 10.078], [3.517, 8.671, 12.362], [1.553, 7.498, 8.74], [9.752, 8.802, 5.973], [9.444, 0.815, 5.384], [1.853, 4.984, 5.407], [2.758, 3.792, 11.326], [0.338, 5.149, 10.0], [6.972, 7.454, 13.231], [0.684, 0.217, 11.811], [2.118, 2.362, 11.87], [5.66, 1.858, 13.6], [7.546, 1.488, 9.028], [0.121, 3.906, 8.977], [8.699, 10.322, 7.852], [7.372, 8.868, 9.451], [5.914, 2.988, 10.011], [7.862, 6.76, 12.071], [0.346, 6.579, 9.252], [1.323, 1.653, 9.517], [2.088, 3.343, 7.341], [1.62, 4.885, 10.96], [9.554, 0.354, 12.156], [4.642, 3.112, 9.035], [8.356, 3.3, 10.681], [5.162, 3.064, 14.586], [5.295, 6.881, 6.372], [1.524, 5.618, 20.126], [7.866, 0.42, 25.93], [7.538, 9.17, 24.117], [3.126, 4.573, 19.942], [4.466, 2.287, 21.856], [7.937, 7.584, 14.555], [10.307, 0.425, 25.879], [5.009, 9.176, 23.921], [5.8, 7.667, 17.994], [4.03, 8.062, 19.14], [1.175, 3.92, 24.406], [2.615, 3.919, 25.932], [5.056, 7.424, 25.879], [9.012, 5.67, 25.506], [6.496, 7.917, 22.255], [7.866, 3.92, 25.934], [2.288, 2.17, 24.118], [0.05, 2.01, 21.752], [6.842, 9.544, 18.456], [6.274, 3.188, 21.711], [2.671, 5.743, 16.7], [3.624, 0.415, 21.305], [2.616, 0.419, 25.932], [2.23, 9.435, 19.359], [8.069, 8.916, 19.861], [1.193, 0.415, 22.353], [7.538, 2.171, 24.118], [3.76, 5.669, 25.507], [3.761, 9.168, 25.506], [6.425, 3.921, 24.407], [4.134, 2.53, 19.683], [0.075, 5.797, 21.622], [8.72, 8.93, 21.811], [2.288, 9.17, 24.117], [3.46, 3.905, 21.808], [5.536, 9.101, 19.977], [1.238, 7.382, 22.322], [5.795, 8.816, 15.355], [0.629, 3.892, 22.246], [3.158, 9.862, 14.949], [9.432, 5.579, 19.99], [4.377, 10.112, 17.997], [2.849, 0.969, 19.349], [1.175, 0.42, 24.406], [9.012, 2.17, 25.507], [10.307, 3.925, 25.876], [10.261, 2.177, 23.922], [7.461, 0.359, 16.846], [7.866, 7.42, 25.931], [1.176, 7.42, 24.404], [9.011, 9.17, 25.506], [2.616, 7.418, 25.93], [10.26, 9.179, 23.92], [10.259, 5.679, 23.92], [5.057, 9.258, 21.855], [1.281, 1.946, 20.068], [9.06, 2.784, 20.618], [2.577, 9.708, 16.836], [2.288, 5.669, 24.117], [1.735, 9.154, 21.498], [6.425, 7.42, 24.406], [3.535, 8.128, 21.186], [6.425, 0.419, 24.405], [6.156, 0.481, 22.258], [7.538, 5.669, 24.12], [10.307, 7.425, 25.876], [10.442, 9.04, 20.787], [3.761, 2.169, 25.508], [5.01, 2.176, 23.923], [5.056, 3.924, 25.878], [5.057, 0.422, 25.878], [5.009, 5.679, 23.922], [2.885, 7.661, 17.371], [6.334, 0.673, 14.472], [7.7, 9.717, 15.283], [10.226, 7.885, 18.42], [10.044, 3.484, 15.601], [4.767, 9.676, 13.734], [1.617, 2.164, 14.844], [2.328, 1.172, 17.365], [4.504, 4.933, 14.177], [10.12, 6.138, 13.51], [7.493, 1.642, 21.049], [0.605, 6.029, 16.449], [2.614, 4.239, 17.898], [6.934, 5.829, 20.767], [3.338, 3.385, 9.879], [8.94, 0.561, 21.964], [5.81, 6.418, 13.744], [5.575, 2.195, 17.298], [9.572, 5.29, 15.384], [7.949, 8.438, 16.933], [4.735, 5.704, 16.12], [0.989, 8.413, 13.838], [4.436, 1.054, 12.942], [7.874, 5.486, 16.439], [9.016, 7.057, 22.092], [0.745, 9.4, 16.247], [6.484, 6.982, 16.261], [2.624, 4.948, 14.821], [6.845, 0.996, 19.328], [10.318, 3.651, 18.476]]}, "run_times": ["melt and quench of 2 cells with the learned potential PET-MAD, 64 runs (174 atoms): 2,303 to 6,166 s each on 4 vCPUs (AMD EPYC, Intel Xeon).", "r²SCAN relaxation, 127 runs (174 atoms): 258 to 2,136 s each on 16 vCPUs (AMD EPYC, Intel Xeon).", "HSE06 single point, 4 runs (174 atoms): 678 to 1,135 s each on 16 vCPUs (AMD EPYC)."]}